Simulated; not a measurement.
{"formula": "C24H16Cd2N18", "space_group": "P-1", "property": "one free layer's structure and bands, and the energy to peel it off the crystal", "method": {"name": "r²SCAN+rVV10, with HSE06 for the gap that is marked so", "program": "dft", "known_error": "In our tests its exfoliation energies lay within the wide scatter of measurements for three crystals and 35% under the one measurement for a fourth, the gaps of 11 monolayers were on average a fifth narrower than tunnelling spectra give on a substrate (which itself narrows them), and the ionisation energies of three dichalcogenides were within 0.15 eV of the usual values on a substrate, so that with the narrow gaps their affinities came out 0.4 to 0.6 eV too large, while wide-gap BN's ionisation energy was 1.5 eV too small. Those tests were all without HSE06."}, "notes": ["Here k is in the reciprocal vectors of the layer's cell.", "The layer's values leave out spin–orbit coupling.", "The shortest contact between the crystal's layers is H–H.", "The layer was relaxed with about 14 Å of vacuum between its images, keeping its symmetry, and wasn't tested for distortions or unstable vibrations. Its cell is converged to about 0.3% by its stress, with any steps made between relaxations in fixed cells.", "The space group and the ground state are the bulk crystal's, as are the sizes of the errors in the later notes, though their warnings about the method hold for the layer too.", "The remaining notes are on the crystal's structure and ground state.", "r²SCAN makes azides too stable beside N₂. So an azide can seem stable though the real one would release energy by giving off N₂.", "The gap in r²SCAN+rVV10 is typically 20 to 30% too narrow, by our tests."], "caution": "Some of these results are doubtful; see the notes after them.", "values": {"exfoliation_energy_meV_per_Å2": 15.2, "exfoliation_energy_meV_per_atom": 17, "layer_band_gap_eV": 1.8, "layer_gap_is_direct": null, "layer_least_direct_gap_eV": 1.84, "layer_least_direct_gap_at": "Γ", "layer_band_gap_hse06_eV": 2.6, "layer_ionisation_energy_eV": 4.9, "layer_electron_affinity_eV": 3.1, "layer_magnetic_order": "none", "layer_thickness_between_outermost_nuclei_Å": 11.51, "layer_strain_when_freed_percent": {"least": -1.0, "greatest": 4.0}, "layer_spacing_in_the_crystal_Å": 9.35, "shortest_contact_between_layers_Å": 2.27}, "structure": {"free_layer": {"layer_group_in_its_standard_setting": "p-1", "cell": {"a": 7.866, "b": 8.861, "gamma": 94.96}, "columns": ["element", "x", "y", "height_Å"], "atoms": [["Cd", 0.809, 0.8728, -0.434], ["Cd", 0.191, 0.1273, 0.434], ["C", 0.0702, 0.6785, -4.825], ["C", 0.9932, 0.8134, -4.8], ["C", 0.0877, 0.5997, -3.642], ["C", 0.933, 0.8632, -3.586], ["C", 0.0281, 0.6597, -2.461], ["C", 0.5678, 0.5276, -2.445], ["C", 0.6237, 0.3861, -2.203], ["C", 0.408, 0.5579, -1.988], ["C", 0.5182, 0.2814, -1.484], ["C", 0.3084, 0.4455, -1.307], ["C", 0.0274, 0.5778, -1.167], ["C", 0.1418, 0.4744, -0.719], ["C", 0.8582, 0.5256, 0.719], ["C", 0.9726, 0.4222, 1.167], ["C", 0.6916, 0.5545, 1.307], ["C", 0.4818, 0.7186, 1.484], ["C", 0.592, 0.4421, 1.988], ["C", 0.3763, 0.6139, 2.203], ["C", 0.4322, 0.4724, 2.445], ["C", 0.9719, 0.3403, 2.461], ["C", 0.067, 0.1368, 3.586], ["C", 0.9123, 0.4003, 3.642], ["C", 0.0068, 0.1866, 4.8], ["C", 0.9298, 0.3215, 4.825], ["N", 0.0081, 0.2412, -3.087], ["N", 0.9497, 0.7883, -2.447], ["N", 0.9885, 0.1768, -2.084], ["N", 0.5915, 0.9006, -1.888], ["N", 0.4556, 0.922, -1.453], ["N", 0.3191, 0.9406, -1.066], ["N", 0.9666, 0.1122, -1.042], ["N", 0.364, 0.3095, -1.038], ["N", 0.8926, 0.6005, -0.415], ["N", 0.1073, 0.3995, 0.415], ["N", 0.636, 0.6905, 1.038], ["N", 0.0334, 0.8878, 1.042], ["N", 0.6809, 0.0594, 1.066], ["N", 0.5444, 0.078, 1.453], ["N", 0.4085, 0.0994, 1.888], ["N", 0.0115, 0.8232, 2.084], ["N", 0.0503, 0.2117, 2.447], ["N", 0.9919, 0.7588, 3.087], ["H", 0.1146, 0.6334, -5.756], ["H", 0.977, 0.8786, -5.699], ["H", 0.1405, 0.4911, -3.635], ["H", 0.8665, 0.9648, -3.525], ["H", 0.6471, 0.6153, -2.959], ["H", 0.7471, 0.3565, -2.547], ["H", 0.3621, 0.668, -2.133], ["H", 0.5609, 0.1719, -1.248], ["H", 0.4391, 0.8281, 1.248], ["H", 0.6379, 0.332, 2.133], ["H", 0.2529, 0.6435, 2.547], ["H", 0.3529, 0.3847, 2.959], ["H", 0.1335, 0.0352, 3.525], ["H", 0.8595, 0.5089, 3.635], ["H", 0.023, 0.1214, 5.699], ["H", 0.8854, 0.3666, 5.756]], "relaxed_in": "r²SCAN+rVV10"}, "bulk_crystal": {"cell": {"a": 7.874, "b": 8.635, "c": 9.943, "alpha": 76.7, "beta": 73.88, "gamma": 82.66}, "sites": [["Cd", "2i", 0.2061, 0.3725, 0.469], ["C", "2i", 0.0326, 0.1047, 0.3708], ["C", "2i", 0.0871, 0.1962, 0.1014], ["C", "2i", 0.0951, 0.2191, 0.2337], ["C", "2i", 0.1069, -0.0018, 0.5879], ["C", "2i", 0.1613, 0.3052, 0.9789], ["C", "2i", 0.2493, 0.4444, 0.1268], ["C", "2i", 0.2441, 0.4317, 0.9915], ["C", "2i", 0.2418, 0.007, 0.6643], ["C", "2i", 0.2983, 0.8764, 0.7567], ["C", "2i", 0.4475, 0.1605, 0.6871], ["C", "2i", 0.4317, 0.8921, 0.818], ["C", "2i", 0.4915, 0.9633, 0.2172], ["N", "2i", 0.0811, 0.6422, 0.3884], ["N", "2i", 0.1066, 0.7282, 0.2734], ["N", "2i", 0.1306, 0.0985, 0.4617], ["N", "2i", 0.1328, 0.8131, 0.1619], ["N", "2i", 0.1765, 0.3415, 0.2446], ["N", "2i", 0.2357, 0.5277, 0.6402], ["N", "2i", 0.3168, 0.1474, 0.6299], ["N", "2i", 0.3786, 0.5441, 0.646], ["N", "2i", 0.4821, 0.4414, 0.3379], ["H", "2i", 0.0281, 0.0935, 0.0936], ["H", "2i", 0.1537, 0.291, 0.8754], ["H", "2i", 0.2388, 0.7643, 0.779], ["H", "2i", 0.3165, 0.5384, 0.1419], ["H", "2i", 0.307, 0.5176, 0.8991], ["H", "2i", 0.3858, 0.945, 0.1732], ["H", "2i", 0.4756, 0.7919, 0.8913], ["H", "2i", 0.5062, 0.2746, 0.6557]], "relaxed_in": "r²SCAN+rVV10", "starting_structure": "a measured one from the Crystallography Open Database"}}, "ground_state": {"method": "r²SCAN+rVV10", "program": "dft", "energy_above_hull_meV_per_atom": 294, "magnetic_order": "none"}, "notes_on_the_results": {"notes": ["The layer changes its shape when it's freed, with atoms moving by up to 0.8 Å.", "The layer's gap comes out indirect, with its valence top at Γ and its conduction bottom at k = (0.5, −0.5), but by under 0.1 eV, too little for the method to settle.", "In HSE06, by the DFT code, at the same positions and without spin–orbit coupling, the layer's gap is 2.60 eV, direct or nearly so. The crystal's gap in HSE06 is 2.70 eV."]}, "run_times": {"this_property": ["r²SCAN+rVV10 single point, 8 runs (60 atoms): from 14 s to 37 s (both of those: 3×3×3 k-mesh) on 16 vCPUs, summing to 2.5 min.", "r²SCAN+rVV10 relaxation in a fixed cell, 7 runs (60 atoms): from 30 s (3×3×3 k-mesh, 9 steps) to 90 s (9 k-points, cell with vacuum, 22 steps) on 16 vCPUs (AMD EPYC), summing to 7.0 min.", "r²SCAN+rVV10 single point with band energies, 2 runs (60 atoms, 9 k-points, cell with vacuum): 43 s (bands at 28 k-points) and 58 s (bands at 35 k-points) on 16 vCPUs (AMD EPYC).", "HSE06 single point with band energies, 2 runs (60 atoms): 40 s (18 k-points, bands at 4 k-points) and 73 s (4 k-points, bands at 2 k-points, cell with vacuum) on 32 vCPUs (AMD EPYC).", "Together these used 4.0 vCPU-hours."]}}